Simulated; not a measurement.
{"formula": "FeBr2", "space_group": "P2_1/m", "property": "relaxed structure and ground state", "method": {"name": "PBEsol", "program": "VASP 6.6.1", "in_general": "The crystal is relaxed with density functional theory in VASP, a plane-wave PAW code, using PBEsol, a GGA functional, with spin. DFT starts from a learned potential's guess (PET-MAD or PET-OMat) where that lies near the starting structure, and from the starting structure too where the guess goes far. A few collinear magnetic orders are tried wherever a moment survives, and the relaxation keeps the starting symmetry unless such an order lowers it. All this is at 0 K, for perfectly ordered crystals, without zero-point energy, spin–orbit coupling, a Hubbard U or long-range dispersion forces. VASP gives the energies, forces and stresses, and our own optimiser moves the atoms and the cell, with the stress corrected for the finite cutoff.", "caveats": ["The ground state's runs didn't search the filling of the open d or f shell, so a state of lower energy, perhaps with a gap, may have been missed."]}, "values": {"volume_Å3_per_atom": 24.24, "density_g_per_cm3": 4.92, "formation_energy_eV_per_atom": -0.379, "band_gap_eV": 0.0, "magnetic_order": "antiferromagnetic", "net_spin_moment_μB_per_formula_unit": 0.0, "largest_atomic_spin_moment_μB": 3.37}, "structure": {"cell": {"a": 6.168, "b": 3.578, "c": 6.592, "beta": 90.02}, "sites": [["Fe", "2e", 0.2071, 0.25, 0.0017], ["Br", "2e", 0.5938, 0.25, 0.79], ["Br", "2e", 0.9038, 0.25, 0.251]], "relaxed_in": "PBEsol", "starting_structure": "a measured one from the Crystallography Open Database", "before_relaxation": {"space_group": "P-3m1", "cell": {"a": 3.776, "c": 6.227}, "sites": [["Fe", "1a", 0, 0, 0], ["Br", "2d", "1/3", "2/3", 0.2381]]}}, "measured": ["The calculation began from the structure of COD 8101148 (Zeitschrift für Kristallographie - New Crystal Structures 216, 510, 2001)."], "notes_on_the_results": {"notes": ["Relaxed FeBr₂: space group P2_1/m, 6 atoms in the primitive cell, 24.24 Å³ per atom, 4.92 g/cm³", "The crystal began in space group P-3m1 with 3 atoms in the primitive cell, and lost some of that symmetry.", "Neighbours: Fe has 6 Br at 2.49 to 2.76 Å [FeBr₆ octahedron, uneven bonds, angles 82 to 103°]. Br1 has 3 Fe (2 at 2.57 and 1 at 2.76 Å). Br2 has 3 Fe (1 at 2.49 and 2 at 2.54 Å). The shortest Fe–Fe distance is 3.12 Å.", "The strongest bonds, judged by their lengths, form layers, and the shortest contact between those is Br–Br at 3.92 Å.", "DFT ends in this structure both from the starting structure and from a learned potential's guess.", "Formation energy: −0.379 eV per atom, from hcp Fe (space group P6_3/mmc, antiferromagnetic in PBEsol, unlike the real metal; PBEsol puts this form 36 meV per atom lower than bcc Fe) and solid Br₂ (space group Cmce).", "Magnetism: antiferromagnetic, with no net moment. Spins are parallel out to 3.58 Å, and opposed in all of the Fe–Fe pairs at 4.03 Å. The spins form (101) layers 1.9 to 2.6 Å apart, two up and two down. The moments within atomic spheres, whose radii are about 0.4 of each atom's shortest bond and so grow with it, are Fe ±3.37, Br2 ±0.16, Br1 ±0.08 μB.", "This is the lowest state found from 13 collinear starts. On the structure relaxed from parallel spins, rougher runs with fewer k-points give the states these energies in meV per Fe, by the share of Fe–Fe pairs that are opposed: none at 3.62 Å and all at 6.56 Å, −4.1; none at 3.62 Å and half at 6.56 Å, −2.1; parallel, 0; this order (1/3 at 3.62 Å and all at 6.56 Å), +44. With each relaxed and with the full k-points, this state lies 19.3 meV per Fe below parallel spins. The order that is lowest in the list ends 14.6 meV per Fe above this one. The list leaves out further states, from +89 up.", "This order ends lower than in the list, after a relaxation that strains the crystal by up to 1.8% and shifts atoms by up to 0.27 Å.", "Band gap (PBEsol): none, or under 0.05 eV, as the valence and conduction bands touch or nearly do. They are at most 0.01 eV apart, and the search goes no further. The density of states at the Fermi level, averaged over about 0.1 eV, is 0.56 per eV per atom."]}, "run_times": {"this_calculation": ["VASP, PBEsol single point, 18 runs (light settings): from 10 s (3 atoms, 196 k-points) to 3.0 min (12 atoms, 64 k-points, spin-polarised) on 16 vCPUs, summing to 16 min.", "The learned potential PET-OMat, finite-difference Hessian to precondition DFT's relaxation, 9 runs: from 8 s (3 atoms) to 11 s (12 atoms) on 4 vCPUs, summing to 90 s.", "VASP, PBEsol relaxation, 9 runs: from 23 s (3 atoms, 196 k-points, 3 steps) to 27 min (12 atoms, 180 k-points, spin-polarised, 4 steps) on 16 vCPUs, summing to 68 min.", "VASP, PBEsol single point with band energies (12 atoms, 180 k-points, bands at 136 k-points, spin-polarised): 14 min on 16 vCPUs (AMD EPYC).", "Together these used 26 vCPU-hours."]}}